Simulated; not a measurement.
{"material": "amorphous Ga₀.₇Zr₀.₃O₁.₆₅ on 4H-SiC", "family": "amorphous insulators on GaN and silicon carbide", "design": {"channel": "4H-SiC", "host": "Ga", "guest": "Zr", "share": 0.3, "nitrogen": 0}, "what": "one periodic stack of amorphous Ga₀.₇Zr₀.₃O₁.₆₅ and 4H-SiC(0001), with two interfaces", "formula": "Ga28Zr12C120H24O78Si120", "method": "Quenched from the melt with the learned potential PET-MAD, and partly relaxed in r²SCAN with the channel's inner planes held. The barriers use this stack's line-up, HSE06 edges for the channel, and dielectric-dependent PBE0 edges for the vibrating glass. The channel is two mirrored halves, whose backs are capped with hydrogen and face each other across a gap.", "check_against_measurements": {"summary": "Barriers for holes were compared with 18 photoemission values from three groups, mostly of simple oxides on GaN. A change of insulator within one group's values was 0.63 eV off, against 1.03 eV for predicting no change, but among the metal oxides alone it was hardly better than predicting no change. Barriers for electrons failed the same check (1.6 eV off, no better than no change), and oxynitrides, the interface's own dipole and the other properties are unchecked.", "properties": {"barrier for holes": {"bar": "missed, with an error in a change of 0.63 eV, where 0.5 was allowed and predicting no change gives 1.03", "least_change_taken_as_resolved": "0.65 eV"}}, "failed": {"barrier for electrons": "an error in a change of 1.63 eV, against a bar of 0.50 and 1.60 for predicting no change"}}, "known_limit": "Against 12 measured cases on GaN and SiC, ten of this method's conduction edges were within about 0.8 eV, as often high as low. MgO's was about 3 eV too low, and that of an oxide of Al and Ti 1.5 eV too high. So a change in the barrier for electrons between insulators was no better than predicting none.", "caveats": ["By our own rule, a cell is partly crystallised if its cations' strongest Bragg peak is over half a perfect crystal's. Glassy ones have 0.15 to 0.4 of it, and some lie between.", "The hybrid's gaps of these glasses can miss those of real films by about 2 eV either way. Silica's is 9.9 eV against a measured 8.9 (Afanas'ev and Stesmans, 2000), and MgO's barriers on GaN are 2.3 eV for holes and 0.1 for electrons, against a measured 1.2 and 2.8 (Supardan and colleagues, 2019)."], "quench_ps": 14.4, "partly_crystallised": false, "strongest_bragg_peak_of_the_cations": 0.257, "barriers_ev": {"electrons": 0.01, "holes": 2.157}, "r2scan_gap_at_one_k_point_ev": 2.787, "largest_force_left_ev_angstrom": 0.057, "structure_from_learned_potential": {"lattice_angstrom": [[9.228, 5.328, 0.0], [-9.228, 5.328, 0.0], [0.0, 0.0, 44.748]], "sites_fractional": [["Si", 0.998, 0.5007, 0.6114], ["Si", 0.1631, 0.8352, 0.6128], ["Si", 0.9958, 0.0071, 0.6135], ["Si", 0.1661, 0.3366, 0.6133], ["Si", 0.3303, 0.6699, 0.6136], ["Si", 0.3279, 0.1687, 0.6126], ["Si", 0.5019, 0.5006, 0.6148], ["Si", 0.6642, 0.8376, 0.6116], ["Si", 0.4954, 0.0017, 0.6125], ["Si", 0.664, 0.335, 0.6116], ["Si", 0.8309, 0.6705, 0.6122], ["Si", 0.8314, 0.1738, 0.6116], ["C", 0.1646, 0.6691, 0.5986], ["C", 0.3295, 0.0023, 0.5987], ["C", 0.1636, 0.1694, 0.5985], ["C", 0.3345, 0.5038, 0.6004], ["C", 0.4964, 0.8349, 0.5987], ["C", 0.496, 0.3341, 0.5986], ["C", 0.6633, 0.6691, 0.5987], ["C", 0.8302, 0.0043, 0.5983], ["C", 0.663, 0.1674, 0.598], ["C", 0.8322, 0.5031, 0.5982], ["C", 0.9986, 0.8391, 0.5993], ["C", 0.9999, 0.336, 0.598], ["Si", 0.1665, 0.6672, 0.5563], ["Si", 0.3326, 0.0006, 0.5563], ["Si", 0.1661, 0.167, 0.5564], ["Si", 0.3339, 0.5008, 0.5571], ["Si", 0.4992, 0.8333, 0.5563], ["Si", 0.4989, 0.3336, 0.5564], ["Si", 0.6655, 0.6666, 0.5564], ["Si", 0.833, 0.0007, 0.5562], ["Si", 0.6658, 0.1664, 0.5561], ["Si", 0.8332, 0.5007, 0.5562], ["Si", 1.0, 0.8347, 0.5566], ["Si", 0.0002, 0.3336, 0.556], ["C", 0.1667, 0.5, 0.5422], ["C", 0.3333, 0.8333, 0.5422], ["C", 0.1667, 1.0, 0.5422], ["C", 0.3333, 0.3333, 0.5422], ["C", 0.5, 0.6667, 0.5422], ["C", 0.5, 0.1667, 0.5422], ["C", 0.6667, 0.5, 0.5422], ["C", 0.8333, 0.8333, 0.5422], ["C", 0.6667, 1.0, 0.5422], ["C", 0.8333, 0.3333, 0.5422], ["C", 0.0, 0.6667, 0.5422], ["C", 0.0, 0.1667, 0.5422], ["Si", 0.1667, 0.5, 0.4999], ["Si", 0.3333, 0.8333, 0.4999], ["Si", 0.1667, 1.0, 0.4999], ["Si", 0.3333, 0.3333, 0.4999], ["Si", 0.5, 0.6667, 0.4999], ["Si", 0.5, 0.1667, 0.4999], ["Si", 0.6667, 0.5, 0.4999], ["Si", 0.8333, 0.8333, 0.4999], ["Si", 0.6667, 1.0, 0.4999], ["Si", 0.8333, 0.3333, 0.4999], ["Si", 0.0, 0.6667, 0.4999], ["Si", 0.0, 0.1667, 0.4999], ["C", 0.1667, 0.6667, 0.4858], ["C", 0.3333, 0.0, 0.4858], ["C", 0.1667, 0.1667, 0.4858], ["C", 0.3333, 0.5, 0.4858], ["C", 0.5, 0.8333, 0.4858], ["C", 0.5, 0.3333, 0.4858], ["C", 0.6667, 0.6667, 0.4858], ["C", 0.8333, 0.0, 0.4858], ["C", 0.6667, 0.1667, 0.4858], ["C", 0.8333, 0.5, 0.4858], ["C", 0.0, 0.8333, 0.4858], ["C", 0.0, 0.3333, 0.4858], ["Si", 0.1667, 0.6667, 0.4436], ["Si", 0.3333, 0.0, 0.4436], ["Si", 0.1667, 0.1667, 0.4436], ["Si", 0.3333, 0.5, 0.4436], ["Si", 0.5, 0.8333, 0.4436], ["Si", 0.5, 0.3333, 0.4436], ["Si", 0.6667, 0.6667, 0.4436], ["Si", 0.8333, 0.0, 0.4436], ["Si", 0.6667, 0.1667, 0.4436], ["Si", 0.8333, 0.5, 0.4436], ["Si", 0.0, 0.8333, 0.4436], ["Si", 0.0, 0.3333, 0.4436], ["C", 1.0, 0.5, 0.4297], ["C", 0.1667, 0.8333, 0.4297], ["C", 0.0, 0.0, 0.4297], ["C", 0.1667, 0.3333, 0.4297], ["C", 0.3333, 0.6667, 0.4297], ["C", 0.3333, 0.1667, 0.4297], ["C", 0.5, 0.5, 0.4297], ["C", 0.6667, 0.8333, 0.4297], ["C", 0.5, 1.0, 0.4297], ["C", 0.6667, 0.3333, 0.4297], ["C", 0.8333, 0.6667, 0.4297], ["C", 0.8333, 0.1667, 0.4297], ["Si", 1.0, 0.5, 0.3873], ["Si", 0.1667, 0.8333, 0.3873], ["Si", 0.0, 0.0, 0.3873], ["Si", 0.1667, 0.3333, 0.3873], ["Si", 0.3333, 0.6667, 0.3873], ["Si", 0.3333, 0.1667, 0.3873], ["Si", 0.5, 0.5, 0.3873], ["Si", 0.6667, 0.8333, 0.3873], ["Si", 0.5, 1.0, 0.3873], ["Si", 0.6667, 0.3333, 0.3873], ["Si", 0.8333, 0.6667, 0.3873], ["Si", 0.8333, 0.1667, 0.3873], ["C", 0.1667, 0.6667, 0.3732], ["C", 0.3333, 0.0, 0.3732], ["C", 0.1667, 0.1667, 0.3732], ["C", 0.3333, 0.5, 0.3732], ["C", 0.5, 0.8333, 0.3732], ["C", 0.5, 0.3333, 0.3732], ["C", 0.6667, 0.6667, 0.3732], ["C", 0.8333, 0.0, 0.3732], ["C", 0.6667, 0.1667, 0.3732], ["C", 0.8333, 0.5, 0.3732], ["C", 0.0, 0.8333, 0.3732], ["C", 0.0, 0.3333, 0.3732], ["H", 0.1667, 0.6667, 0.3493], ["H", 0.3333, 0.0, 0.3493], ["H", 0.1667, 0.1667, 0.3493], ["H", 0.3333, 0.5, 0.3493], ["H", 0.5, 0.8333, 0.3493], ["H", 0.5, 0.3333, 0.3493], ["H", 0.6667, 0.6667, 0.3493], ["H", 0.8333, 0.0, 0.3493], ["H", 0.6667, 0.1667, 0.3493], ["H", 0.8333, 0.5, 0.3493], ["H", 0.0, 0.8333, 0.3493], ["H", 0.0, 0.3333, 0.3493], ["Si", 0.9993, 0.5003, 0.9986], ["Si", 0.1657, 0.8322, 0.0016], ["Si", 0.0008, 0.0016, 0.9998], ["Si", 0.1671, 0.3325, 0.0001], ["Si", 0.337, 0.668, 0.9995], ["Si", 0.3328, 0.1651, 0.9992], ["Si", 0.5072, 0.5033, 0.9993], ["Si", 0.6692, 0.8391, 0.0006], ["Si", 0.4994, 0.9981, 0.0023], ["Si", 0.6666, 0.329, 0.9994], ["Si", 0.8343, 0.6678, 0.0001], ["Si", 0.8337, 0.1668, 0.998], ["C", 0.1677, 0.6655, 0.0134], ["C", 0.3322, 0.9994, 0.0147], ["C", 0.1682, 0.1668, 0.014], ["C", 0.3371, 0.501, 0.0133], ["C", 0.5007, 0.8324, 0.015], ["C", 0.5008, 0.3331, 0.0129], ["C", 0.6698, 0.6706, 0.0135], ["C", 0.8352, 0.0031, 0.0141], ["C", 0.668, 0.165, 0.0141], ["C", 0.8325, 0.4995, 0.0134], ["C", 1.0, 0.8333, 0.0142], ["C", 0.9993, 0.334, 0.0128], ["Si", 0.1668, 0.666, 0.056], ["Si", 0.3329, 0.0001, 0.0567], ["Si", 0.167, 0.1667, 0.056], ["Si", 0.3342, 0.5002, 0.0558], ["Si", 0.5001, 0.8329, 0.0567], ["Si", 0.4999, 0.3333, 0.0557], ["Si", 0.6673, 0.6674, 0.0562], ["Si", 0.8337, 0.0011, 0.0561], ["Si", 0.6676, 0.1666, 0.0562], ["Si", 0.8332, 0.4998, 0.0559], ["Si", 0.9998, 0.8333, 0.0564], ["Si", 0.9994, 0.3332, 0.0556], ["C", 0.1667, 0.5, 0.0702], ["C", 0.3333, 0.8333, 0.0702], ["C", 0.1667, 1.0, 0.0702], ["C", 0.3333, 0.3333, 0.0702], ["C", 0.5, 0.6667, 0.0702], ["C", 0.5, 0.1667, 0.0702], ["C", 0.6667, 0.5, 0.0702], ["C", 0.8333, 0.8333, 0.0702], ["C", 0.6667, 1.0, 0.0702], ["C", 0.8333, 0.3333, 0.0702], ["C", 0.0, 0.6667, 0.0702], ["C", 0.0, 0.1667, 0.0702], ["Si", 0.1667, 0.5, 0.1125], ["Si", 0.3333, 0.8333, 0.1125], ["Si", 0.1667, 1.0, 0.1125], ["Si", 0.3333, 0.3333, 0.1125], ["Si", 0.5, 0.6667, 0.1125], ["Si", 0.5, 0.1667, 0.1125], ["Si", 0.6667, 0.5, 0.1125], ["Si", 0.8333, 0.8333, 0.1125], ["Si", 0.6667, 1.0, 0.1125], ["Si", 0.8333, 0.3333, 0.1125], ["Si", 0.0, 0.6667, 0.1125], ["Si", 0.0, 0.1667, 0.1125], ["C", 0.1667, 0.6667, 0.1266], ["C", 0.3333, 0.0, 0.1266], ["C", 0.1667, 0.1667, 0.1266], ["C", 0.3333, 0.5, 0.1266], ["C", 0.5, 0.8333, 0.1266], ["C", 0.5, 0.3333, 0.1266], ["C", 0.6667, 0.6667, 0.1266], ["C", 0.8333, 0.0, 0.1266], ["C", 0.6667, 0.1667, 0.1266], ["C", 0.8333, 0.5, 0.1266], ["C", 0.0, 0.8333, 0.1266], ["C", 0.0, 0.3333, 0.1266], ["Si", 0.1667, 0.6667, 0.1688], ["Si", 0.3333, 0.0, 0.1688], ["Si", 0.1667, 0.1667, 0.1688], ["Si", 0.3333, 0.5, 0.1688], ["Si", 0.5, 0.8333, 0.1688], ["Si", 0.5, 0.3333, 0.1688], ["Si", 0.6667, 0.6667, 0.1688], ["Si", 0.8333, 0.0, 0.1688], ["Si", 0.6667, 0.1667, 0.1688], ["Si", 0.8333, 0.5, 0.1688], ["Si", 0.0, 0.8333, 0.1688], ["Si", 0.0, 0.3333, 0.1688], ["C", 1.0, 0.5, 0.1828], ["C", 0.1667, 0.8333, 0.1828], ["C", 0.0, 0.0, 0.1828], ["C", 0.1667, 0.3333, 0.1828], ["C", 0.3333, 0.6667, 0.1828], ["C", 0.3333, 0.1667, 0.1828], ["C", 0.5, 0.5, 0.1828], ["C", 0.6667, 0.8333, 0.1828], ["C", 0.5, 1.0, 0.1828], ["C", 0.6667, 0.3333, 0.1828], ["C", 0.8333, 0.6667, 0.1828], ["C", 0.8333, 0.1667, 0.1828], ["Si", 1.0, 0.5, 0.2251], ["Si", 0.1667, 0.8333, 0.2251], ["Si", 0.0, 0.0, 0.2251], ["Si", 0.1667, 0.3333, 0.2251], ["Si", 0.3333, 0.6667, 0.2251], ["Si", 0.3333, 0.1667, 0.2251], ["Si", 0.5, 0.5, 0.2251], ["Si", 0.6667, 0.8333, 0.2251], ["Si", 0.5, 1.0, 0.2251], ["Si", 0.6667, 0.3333, 0.2251], ["Si", 0.8333, 0.6667, 0.2251], ["Si", 0.8333, 0.1667, 0.2251], ["C", 0.1667, 0.6667, 0.2392], ["C", 0.3333, 0.0, 0.2392], ["C", 0.1667, 0.1667, 0.2392], ["C", 0.3333, 0.5, 0.2392], ["C", 0.5, 0.8333, 0.2392], ["C", 0.5, 0.3333, 0.2392], ["C", 0.6667, 0.6667, 0.2392], ["C", 0.8333, 0.0, 0.2392], ["C", 0.6667, 0.1667, 0.2392], ["C", 0.8333, 0.5, 0.2392], ["C", 0.0, 0.8333, 0.2392], ["C", 0.0, 0.3333, 0.2392], ["H", 0.1667, 0.6667, 0.2631], ["H", 0.3333, 0.0, 0.2631], ["H", 0.1667, 0.1667, 0.2631], ["H", 0.3333, 0.5, 0.2631], ["H", 0.5, 0.8333, 0.2631], ["H", 0.5, 0.3333, 0.2631], ["H", 0.6667, 0.6667, 0.2631], ["H", 0.8333, 0.0, 0.2631], ["H", 0.6667, 0.1667, 0.2631], ["H", 0.8333, 0.5, 0.2631], ["H", 0.0, 0.8333, 0.2631], ["H", 0.0, 0.3333, 0.2631], ["O", 0.6154, 0.8707, 0.7548], ["Ga", 0.0186, 0.8813, 0.7247], ["Zr", 0.0588, 0.2556, 0.8166], ["Ga", 0.9718, 0.5594, 0.8767], ["O", 0.9535, 0.7626, 0.8047], ["O", 0.6507, 0.0109, 0.6978], ["O", 0.8181, 0.8508, 0.9153], ["O", 0.4625, 0.0411, 0.7487], ["O", 0.7959, 0.5279, 0.7581], ["O", 0.1411, 0.9998, 0.8675], ["Ga", 0.5553, 0.3506, 0.6751], ["Ga", 0.503, 0.0212, 0.8845], ["Zr", 0.9433, 0.9562, 0.8771], ["O", 0.4238, 0.6139, 0.8477], ["O", 0.2045, 0.4023, 0.7812], ["O", 0.1498, 0.8517, 0.7483], ["O", 0.5241, 0.7086, 0.6956], ["O", 0.2819, 0.9673, 0.8067], ["O", 0.6653, 0.8515, 0.6491], ["Ga", 0.6174, 0.1528, 0.7168], ["O", 0.9747, 0.1358, 0.9054], ["O", 0.995, 0.5109, 0.9619], ["O", 0.5648, 0.5056, 0.8679], ["O", 0.8232, 0.9019, 0.7008], ["O", 0.9919, 0.695, 0.9045], ["Ga", 0.3173, 0.7125, 0.8458], ["O", 0.807, 0.4748, 0.8503], ["O", 0.1304, 0.1115, 0.8067], ["O", 0.9193, 0.3781, 0.8968], ["O", 0.3535, 0.6746, 0.9626], ["O", 0.8353, 0.1866, 0.6485], ["Ga", 0.1279, 0.812, 0.7887], ["O", 0.4773, 0.9887, 0.649], ["O", 0.5263, 0.5179, 0.9623], ["O", 0.6433, 0.4957, 0.7034], ["Zr", 0.7351, 0.286, 0.9238], ["O", 0.5847, 0.2189, 0.8874], ["O", 0.1629, 0.3321, 0.8561], ["Ga", 0.0602, 0.3247, 0.8922], ["O", 0.8246, 0.6797, 0.648], ["O", 0.2199, 0.4996, 0.903], ["O", 0.7711, 0.3361, 0.7015], ["O", 0.883, 0.0976, 0.7846], ["O", 0.6497, 0.0403, 0.9135], ["O", 0.8326, 0.1626, 0.9608], ["Zr", 0.8132, 0.023, 0.7376], ["Ga", 0.3598, 0.4601, 0.8737], ["Ga", 0.6123, 0.4871, 0.7697], ["O", 0.8979, 0.7097, 0.7063], ["O", 0.4733, 0.1719, 0.6954], ["Ga", 0.4918, 0.701, 0.7349], ["O", 0.3569, 0.354, 0.9066], ["O", 0.9324, 0.3498, 0.809], ["O", 0.3211, 0.8462, 0.6946], ["O", 0.0378, 0.5398, 0.7023], ["O", 0.931, 0.9297, 0.7554], ["O", 0.1585, 0.014, 0.6981], ["Ga", 0.8736, 0.0284, 0.9398], ["O", 0.9205, 0.0671, 0.8415], ["Zr", 0.4748, 0.1456, 0.7903], ["O", 0.169, 0.3333, 0.6497], ["Zr", 0.8617, 0.5188, 0.8055], ["Ga", 0.2242, 0.5856, 0.7787], ["O", 0.3258, 0.6848, 0.6508], ["Zr", 0.6906, 0.6302, 0.9262], ["O", 0.1665, 0.8319, 0.65], ["O", 0.9955, 0.0011, 0.9639], ["O", 0.4435, 0.2195, 0.8342], ["O", 0.0733, 0.6159, 0.7856], ["O", 0.1741, 0.3364, 0.9641], ["O", 0.6659, 0.5442, 0.8087], ["Ga", 0.3201, 0.3664, 0.7541], ["Ga", 0.6243, 0.6514, 0.8375], ["O", 0.6667, 0.3083, 0.9636], ["Zr", 0.3308, 0.4707, 0.9366], ["Ga", 0.8468, 0.5233, 0.718], ["Ga", 0.1539, 0.6676, 0.672], ["O", 0.3622, 0.9117, 0.9142], ["O", 0.4823, 0.9819, 0.9659], ["Ga", 0.3166, 0.0105, 0.6745], ["O", 0.6676, 0.3331, 0.6472], ["O", 0.7598, 0.1802, 0.7467], ["Ga", 0.3181, 0.8645, 0.7354], ["O", 0.9594, 0.1909, 0.698], ["O", 0.8134, 0.7896, 0.8514], ["Zr", 0.8918, 0.9191, 0.8058], ["O", 0.3561, 0.7361, 0.803], ["O", 0.4412, 0.3001, 0.7683], ["O", 0.2557, 0.3154, 0.7168], ["O", 0.6696, 0.8054, 0.809], ["Ga", 0.7761, 0.2004, 0.7882], ["O", 0.599, 0.0505, 0.8032], ["O", 0.3146, 0.1629, 0.65], ["Ga", 0.8187, 0.0279, 0.671], ["Ga", 0.6019, 0.3589, 0.8594], ["Zr", 0.1525, 0.1958, 0.6826], ["Ga", 0.2446, 0.0817, 0.8347], ["Ga", 0.0055, 0.6694, 0.9433], ["O", 0.5168, 0.6686, 0.9162], ["Ga", 0.5486, 0.865, 0.7951], ["O", 0.5218, 0.4955, 0.6515], ["O", 0.0098, 0.4992, 0.6481], ["O", 0.4896, 0.5537, 0.7557], ["Zr", 0.7111, 0.6878, 0.6822], ["O", 0.681, 0.3134, 0.7947], ["O", 0.3157, 0.6898, 0.7439], ["Ga", 0.3261, 0.992, 0.9463], ["O", 0.1617, 0.8304, 0.9638], ["O", 0.7207, 0.4683, 0.9151], ["O", 0.9851, 0.0282, 0.6499], ["O", 0.8401, 0.6709, 0.9626], ["Ga", 0.9287, 0.351, 0.6803], ["O", 0.3319, 0.1488, 0.9626], ["O", 0.4556, 0.8948, 0.8557], ["Ga", 0.495, 0.8485, 0.6741], ["O", 0.6699, 0.8558, 0.9636], ["O", 0.1213, 0.6196, 0.8501], ["Zr", 0.5136, 0.8432, 0.9338]]}, "structure_after_r2scan": {"lattice_angstrom": [[9.228, 5.328, 0.0], [-9.228, 5.328, 0.0], [0.0, 0.0, 44.748]], "sites_fractional": [["Si", 0.9993, 0.4985, 0.6113], ["Si", 0.1645, 0.8325, 0.6127], ["Si", 0.9973, 0.0045, 0.6133], ["Si", 0.1673, 0.3341, 0.6134], ["Si", 0.3317, 0.6674, 0.6133], ["Si", 0.3299, 0.1665, 0.6125], ["Si", 0.5034, 0.4982, 0.6147], ["Si", 0.6658, 0.8355, 0.6114], ["Si", 0.4968, 0.9995, 0.6125], ["Si", 0.6658, 0.333, 0.6117], ["Si", 0.8326, 0.6687, 0.612], ["Si", 0.8328, 0.1714, 0.6117], ["C", 0.1658, 0.667, 0.5985], ["C", 0.3308, 0.0003, 0.5988], ["C", 0.1653, 0.1676, 0.5986], ["C", 0.3355, 0.5014, 0.6004], ["C", 0.498, 0.8331, 0.5986], ["C", 0.4975, 0.3321, 0.5986], ["C", 0.6647, 0.6673, 0.5987], ["C", 0.8316, 0.0023, 0.5983], ["C", 0.6644, 0.1656, 0.5982], ["C", 0.8335, 0.5014, 0.5983], ["C", 0.0002, 0.8371, 0.5993], ["C", 0.001, 0.3338, 0.598], ["Si", 0.1666, 0.6668, 0.5562], ["Si", 0.3328, 0.0002, 0.5564], ["Si", 0.1664, 0.1667, 0.5564], ["Si", 0.3341, 0.5003, 0.5571], ["Si", 0.4995, 0.833, 0.5563], ["Si", 0.4991, 0.3331, 0.5564], ["Si", 0.6656, 0.6662, 0.5564], ["Si", 0.8332, 0.0004, 0.5561], ["Si", 0.666, 0.166, 0.5561], ["Si", 0.8334, 0.5003, 0.5562], ["Si", 0.0003, 0.8344, 0.5566], ["Si", 0.0003, 0.3332, 0.5561], ["C", 0.1667, 0.5, 0.5422], ["C", 0.3333, 0.8333, 0.5422], ["C", 0.1667, 1.0, 0.5422], ["C", 0.3333, 0.3333, 0.5422], ["C", 0.5, 0.6667, 0.5422], ["C", 0.5, 0.1667, 0.5422], ["C", 0.6667, 0.5, 0.5422], ["C", 0.8333, 0.8333, 0.5422], ["C", 0.6667, 1.0, 0.5422], ["C", 0.8333, 0.3333, 0.5422], ["C", 0.0, 0.6667, 0.5422], ["C", 0.0, 0.1667, 0.5422], ["Si", 0.1667, 0.5, 0.4999], ["Si", 0.3333, 0.8333, 0.4999], ["Si", 0.1667, 1.0, 0.4999], ["Si", 0.3333, 0.3333, 0.4999], ["Si", 0.5, 0.6667, 0.4999], ["Si", 0.5, 0.1667, 0.4999], ["Si", 0.6667, 0.5, 0.4999], ["Si", 0.8333, 0.8333, 0.4999], ["Si", 0.6667, 1.0, 0.4999], ["Si", 0.8333, 0.3333, 0.4999], ["Si", 0.0, 0.6667, 0.4999], ["Si", 0.0, 0.1667, 0.4999], ["C", 0.1667, 0.6667, 0.4858], ["C", 0.3333, 0.0, 0.4858], ["C", 0.1667, 0.1667, 0.4858], ["C", 0.3333, 0.5, 0.4858], ["C", 0.5, 0.8333, 0.4858], ["C", 0.5, 0.3333, 0.4858], ["C", 0.6667, 0.6667, 0.4858], ["C", 0.8333, 0.0, 0.4858], ["C", 0.6667, 0.1667, 0.4858], ["C", 0.8333, 0.5, 0.4858], ["C", 0.0, 0.8333, 0.4858], ["C", 0.0, 0.3333, 0.4858], ["Si", 0.1667, 0.6667, 0.4436], ["Si", 0.3333, 0.0, 0.4436], ["Si", 0.1667, 0.1667, 0.4436], ["Si", 0.3333, 0.5, 0.4436], ["Si", 0.5, 0.8333, 0.4436], ["Si", 0.5, 0.3333, 0.4436], ["Si", 0.6667, 0.6667, 0.4436], ["Si", 0.8333, 0.0, 0.4436], ["Si", 0.6667, 0.1667, 0.4436], ["Si", 0.8333, 0.5, 0.4436], ["Si", 0.0, 0.8333, 0.4436], ["Si", 0.0, 0.3333, 0.4436], ["C", 1.0, 0.5, 0.4297], ["C", 0.1667, 0.8333, 0.4297], ["C", 0.0, 0.0, 0.4297], ["C", 0.1667, 0.3333, 0.4297], ["C", 0.3333, 0.6667, 0.4297], ["C", 0.3333, 0.1667, 0.4297], ["C", 0.5, 0.5, 0.4297], ["C", 0.6667, 0.8333, 0.4297], ["C", 0.5, 1.0, 0.4297], ["C", 0.6667, 0.3333, 0.4297], ["C", 0.8333, 0.6667, 0.4297], ["C", 0.8333, 0.1667, 0.4297], ["Si", 1.0, 0.5, 0.3873], ["Si", 0.1667, 0.8333, 0.3873], ["Si", 0.0, 0.0, 0.3873], ["Si", 0.1667, 0.3333, 0.3873], ["Si", 0.3333, 0.6667, 0.3873], ["Si", 0.3333, 0.1667, 0.3873], ["Si", 0.5, 0.5, 0.3873], ["Si", 0.6667, 0.8333, 0.3873], ["Si", 0.5, 1.0, 0.3873], ["Si", 0.6667, 0.3333, 0.3873], ["Si", 0.8333, 0.6667, 0.3873], ["Si", 0.8333, 0.1667, 0.3873], ["C", 0.1667, 0.6667, 0.3732], ["C", 0.3333, 0.0, 0.3732], ["C", 0.1667, 0.1667, 0.3732], ["C", 0.3333, 0.5, 0.3732], ["C", 0.5, 0.8333, 0.3732], ["C", 0.5, 0.3333, 0.3732], ["C", 0.6667, 0.6667, 0.3732], ["C", 0.8333, 0.0, 0.3732], ["C", 0.6667, 0.1667, 0.3732], ["C", 0.8333, 0.5, 0.3732], ["C", 0.0, 0.8333, 0.3732], ["C", 0.0, 0.3333, 0.3732], ["H", 0.1667, 0.6667, 0.3493], ["H", 0.3333, 0.0, 0.3493], ["H", 0.1667, 0.1667, 0.3493], ["H", 0.3333, 0.5, 0.3493], ["H", 0.5, 0.8333, 0.3493], ["H", 0.5, 0.3333, 0.3493], ["H", 0.6667, 0.6667, 0.3493], ["H", 0.8333, 0.0, 0.3493], ["H", 0.6667, 0.1667, 0.3493], ["H", 0.8333, 0.5, 0.3493], ["H", 0.0, 0.8333, 0.3493], ["H", 0.0, 0.3333, 0.3493], ["Si", 0.9981, 0.4986, 0.9986], ["Si", 0.1656, 0.8313, 0.0012], ["Si", 0.9995, 0.0007, 0.9993], ["Si", 0.1667, 0.331, 0.0001], ["Si", 0.3362, 0.6658, 0.9997], ["Si", 0.3322, 0.163, 0.9991], ["Si", 0.507, 0.5014, 0.9997], ["Si", 0.6695, 0.8381, 0.0006], ["Si", 0.4992, 0.9967, 0.0022], ["Si", 0.6657, 0.3275, 0.9996], ["Si", 0.8347, 0.6668, 0.0001], ["Si", 0.8339, 0.1665, 0.9982], ["C", 0.1671, 0.6643, 0.0131], ["C", 0.3322, 0.9979, 0.0146], ["C", 0.1674, 0.1652, 0.0137], ["C", 0.3366, 0.4993, 0.0134], ["C", 0.5006, 0.831, 0.0148], ["C", 0.5002, 0.3315, 0.013], ["C", 0.6699, 0.6697, 0.0134], ["C", 0.8348, 0.0023, 0.0141], ["C", 0.6676, 0.1638, 0.0142], ["C", 0.8319, 0.4983, 0.0135], ["C", 0.0002, 0.833, 0.0138], ["C", 0.9995, 0.3333, 0.0129], ["Si", 0.1666, 0.6658, 0.0559], ["Si", 0.3327, 0.9997, 0.0566], ["Si", 0.1668, 0.1663, 0.0559], ["Si", 0.3341, 0.4998, 0.0559], ["Si", 0.5001, 0.8326, 0.0566], ["Si", 0.4996, 0.3328, 0.0558], ["Si", 0.6674, 0.6673, 0.0561], ["Si", 0.8336, 0.0009, 0.0561], ["Si", 0.6674, 0.1662, 0.0562], ["Si", 0.833, 0.4995, 0.0559], ["Si", 0.9999, 0.8334, 0.0562], ["Si", 0.9993, 0.3331, 0.0556], ["C", 0.1667, 0.5, 0.0702], ["C", 0.3333, 0.8333, 0.0702], ["C", 0.1667, 1.0, 0.0702], ["C", 0.3333, 0.3333, 0.0702], ["C", 0.5, 0.6667, 0.0702], ["C", 0.5, 0.1667, 0.0702], ["C", 0.6667, 0.5, 0.0702], ["C", 0.8333, 0.8333, 0.0702], ["C", 0.6667, 1.0, 0.0702], ["C", 0.8333, 0.3333, 0.0702], ["C", 0.0, 0.6667, 0.0702], ["C", 0.0, 0.1667, 0.0702], ["Si", 0.1667, 0.5, 0.1125], ["Si", 0.3333, 0.8333, 0.1125], ["Si", 0.1667, 1.0, 0.1125], ["Si", 0.3333, 0.3333, 0.1125], ["Si", 0.5, 0.6667, 0.1125], ["Si", 0.5, 0.1667, 0.1125], ["Si", 0.6667, 0.5, 0.1125], ["Si", 0.8333, 0.8333, 0.1125], ["Si", 0.6667, 1.0, 0.1125], ["Si", 0.8333, 0.3333, 0.1125], ["Si", 0.0, 0.6667, 0.1125], ["Si", 0.0, 0.1667, 0.1125], ["C", 0.1667, 0.6667, 0.1266], ["C", 0.3333, 0.0, 0.1266], ["C", 0.1667, 0.1667, 0.1266], ["C", 0.3333, 0.5, 0.1266], ["C", 0.5, 0.8333, 0.1266], ["C", 0.5, 0.3333, 0.1266], ["C", 0.6667, 0.6667, 0.1266], ["C", 0.8333, 0.0, 0.1266], ["C", 0.6667, 0.1667, 0.1266], ["C", 0.8333, 0.5, 0.1266], ["C", 0.0, 0.8333, 0.1266], ["C", 0.0, 0.3333, 0.1266], ["Si", 0.1667, 0.6667, 0.1688], ["Si", 0.3333, 0.0, 0.1688], ["Si", 0.1667, 0.1667, 0.1688], ["Si", 0.3333, 0.5, 0.1688], ["Si", 0.5, 0.8333, 0.1688], ["Si", 0.5, 0.3333, 0.1688], ["Si", 0.6667, 0.6667, 0.1688], ["Si", 0.8333, 0.0, 0.1688], ["Si", 0.6667, 0.1667, 0.1688], ["Si", 0.8333, 0.5, 0.1688], ["Si", 0.0, 0.8333, 0.1688], ["Si", 0.0, 0.3333, 0.1688], ["C", 1.0, 0.5, 0.1828], ["C", 0.1667, 0.8333, 0.1828], ["C", 0.0, 0.0, 0.1828], ["C", 0.1667, 0.3333, 0.1828], ["C", 0.3333, 0.6667, 0.1828], ["C", 0.3333, 0.1667, 0.1828], ["C", 0.5, 0.5, 0.1828], ["C", 0.6667, 0.8333, 0.1828], ["C", 0.5, 1.0, 0.1828], ["C", 0.6667, 0.3333, 0.1828], ["C", 0.8333, 0.6667, 0.1828], ["C", 0.8333, 0.1667, 0.1828], ["Si", 1.0, 0.5, 0.2251], ["Si", 0.1667, 0.8333, 0.2251], ["Si", 0.0, 0.0, 0.2251], ["Si", 0.1667, 0.3333, 0.2251], ["Si", 0.3333, 0.6667, 0.2251], ["Si", 0.3333, 0.1667, 0.2251], ["Si", 0.5, 0.5, 0.2251], ["Si", 0.6667, 0.8333, 0.2251], ["Si", 0.5, 1.0, 0.2251], ["Si", 0.6667, 0.3333, 0.2251], ["Si", 0.8333, 0.6667, 0.2251], ["Si", 0.8333, 0.1667, 0.2251], ["C", 0.1667, 0.6667, 0.2392], ["C", 0.3333, 0.0, 0.2392], ["C", 0.1667, 0.1667, 0.2392], ["C", 0.3333, 0.5, 0.2392], ["C", 0.5, 0.8333, 0.2392], ["C", 0.5, 0.3333, 0.2392], ["C", 0.6667, 0.6667, 0.2392], ["C", 0.8333, 0.0, 0.2392], ["C", 0.6667, 0.1667, 0.2392], ["C", 0.8333, 0.5, 0.2392], ["C", 0.0, 0.8333, 0.2392], ["C", 0.0, 0.3333, 0.2392], ["H", 0.1667, 0.6667, 0.2631], ["H", 0.3333, 0.0, 0.2631], ["H", 0.1667, 0.1667, 0.2631], ["H", 0.3333, 0.5, 0.2631], ["H", 0.5, 0.8333, 0.2631], ["H", 0.5, 0.3333, 0.2631], ["H", 0.6667, 0.6667, 0.2631], ["H", 0.8333, 0.0, 0.2631], ["H", 0.6667, 0.1667, 0.2631], ["H", 0.8333, 0.5, 0.2631], ["H", 0.0, 0.8333, 0.2631], ["H", 0.0, 0.3333, 0.2631], ["O", 0.6241, 0.858, 0.7544], ["Ga", 0.0273, 0.8724, 0.7246], ["Zr", 0.0693, 0.2441, 0.8168], ["Ga", 0.9866, 0.5545, 0.8771], ["O", 0.9645, 0.7538, 0.8051], ["O", 0.6539, 0.0019, 0.6974], ["O", 0.8195, 0.8378, 0.9153], ["O", 0.4699, 0.0313, 0.7485], ["O", 0.803, 0.517, 0.7581], ["O", 0.1487, 0.9918, 0.8675], ["Ga", 0.5547, 0.3433, 0.6747], ["Ga", 0.5203, 0.0187, 0.885], ["Zr", 0.9507, 0.944, 0.8779], ["O", 0.4344, 0.6038, 0.848], ["O", 0.2154, 0.3925, 0.7817], ["O", 0.1577, 0.8416, 0.7483], ["O", 0.5278, 0.6999, 0.6953], ["O", 0.2918, 0.957, 0.8069], ["O", 0.6677, 0.8477, 0.649], ["Ga", 0.6248, 0.1452, 0.7163], ["O", 0.9753, 0.1239, 0.905], ["O", 0.99, 0.5055, 0.9618], ["O", 0.5736, 0.4931, 0.8682], ["O", 0.8282, 0.8943, 0.7006], ["O", 0.0127, 0.6957, 0.9038], ["Ga", 0.3311, 0.706, 0.8463], ["O", 0.8199, 0.4673, 0.8503], ["O", 0.1437, 0.104, 0.8064], ["O", 0.9301, 0.3733, 0.8972], ["O", 0.3526, 0.6691, 0.9627], ["O", 0.8382, 0.1817, 0.6488], ["Ga", 0.1377, 0.8014, 0.7888], ["O", 0.4788, 0.9839, 0.6491], ["O", 0.5268, 0.5147, 0.9626], ["O", 0.6492, 0.4881, 0.7029], ["Zr", 0.7497, 0.2886, 0.9258], ["O", 0.6036, 0.2159, 0.8882], ["O", 0.1728, 0.3212, 0.8565], ["Ga", 0.0657, 0.3135, 0.8922], ["O", 0.8294, 0.6775, 0.6479], ["O", 0.2248, 0.4902, 0.9026], ["O", 0.7787, 0.3273, 0.7017], ["O", 0.8933, 0.0878, 0.7846], ["O", 0.662, 0.0288, 0.9144], ["O", 0.8337, 0.1654, 0.9608], ["Zr", 0.8215, 0.0137, 0.7375], ["Ga", 0.3689, 0.45, 0.8741], ["Ga", 0.6206, 0.4774, 0.7702], ["O", 0.9016, 0.7012, 0.7067], ["O", 0.4792, 0.1654, 0.6955], ["Ga", 0.4976, 0.6892, 0.7346], ["O", 0.3688, 0.3524, 0.9081], ["O", 0.9427, 0.3384, 0.8091], ["O", 0.3259, 0.8384, 0.6946], ["O", 0.0443, 0.5337, 0.7021], ["O", 0.9405, 0.9213, 0.7552], ["O", 0.1635, 0.0058, 0.6977], ["Ga", 0.862, 0.0202, 0.9393], ["O", 0.9314, 0.0548, 0.8413], ["Zr", 0.4845, 0.1333, 0.7902], ["O", 0.1699, 0.3285, 0.65], ["Zr", 0.8712, 0.5073, 0.8056], ["Ga", 0.2339, 0.5752, 0.7792], ["O", 0.3293, 0.6802, 0.6506], ["Zr", 0.6893, 0.6224, 0.9267], ["O", 0.1703, 0.8277, 0.65], ["O", 0.99, 0.0006, 0.9635], ["O", 0.4558, 0.2069, 0.8347], ["O", 0.0827, 0.6051, 0.7859], ["O", 0.1734, 0.3346, 0.9639], ["O", 0.6754, 0.5334, 0.8091], ["Ga", 0.3284, 0.3539, 0.7543], ["Ga", 0.6342, 0.6407, 0.838], ["O", 0.6645, 0.3058, 0.9638], ["Zr", 0.3322, 0.4665, 0.9372], ["Ga", 0.8514, 0.5142, 0.7177], ["Ga", 0.1584, 0.6627, 0.6717], ["O", 0.372, 0.9159, 0.9138], ["O", 0.4813, 0.978, 0.9658], ["Ga", 0.3227, 0.0045, 0.6742], ["O", 0.6701, 0.3293, 0.6473], ["O", 0.7663, 0.1682, 0.7468], ["Ga", 0.3257, 0.8543, 0.7353], ["O", 0.964, 0.183, 0.698], ["O", 0.8215, 0.7787, 0.8519], ["Zr", 0.9008, 0.9078, 0.8058], ["O", 0.3672, 0.7259, 0.8035], ["O", 0.4508, 0.2898, 0.769], ["O", 0.2604, 0.3032, 0.7172], ["O", 0.6796, 0.7935, 0.8087], ["Ga", 0.7862, 0.1899, 0.7882], ["O", 0.6085, 0.0384, 0.8029], ["O", 0.3195, 0.1602, 0.6502], ["Ga", 0.8223, 0.0219, 0.6709], ["Ga", 0.6153, 0.3499, 0.8594], ["Zr", 0.157, 0.1888, 0.6821], ["Ga", 0.255, 0.0718, 0.8349], ["Ga", 0.0045, 0.6661, 0.943], ["O", 0.5174, 0.6634, 0.9164], ["Ga", 0.5591, 0.8533, 0.7947], ["O", 0.5252, 0.4918, 0.6514], ["O", 0.0136, 0.4961, 0.648], ["O", 0.4973, 0.5418, 0.7551], ["Zr", 0.7157, 0.6808, 0.682], ["O", 0.6908, 0.302, 0.7951], ["O", 0.3234, 0.6801, 0.7444], ["Ga", 0.3286, 0.9912, 0.946], ["O", 0.1626, 0.8286, 0.9633], ["O", 0.7396, 0.4712, 0.916], ["O", 0.988, 0.0237, 0.6498], ["O", 0.8408, 0.6689, 0.9625], ["Ga", 0.9355, 0.3452, 0.6798], ["O", 0.3307, 0.1457, 0.9626], ["O", 0.4719, 0.8852, 0.8573], ["Ga", 0.4986, 0.8407, 0.6735], ["O", 0.6709, 0.8558, 0.9634], ["O", 0.135, 0.6142, 0.8501], ["Zr", 0.5097, 0.8357, 0.9342]]}, "definitions": "The barrier for holes is the channel's valence edge less the insulator's, and that for electrons is the insulator's conduction edge less the channel's. By our own rule, the glass's valence edge passes over one filled level for every 20 anions, which in oxides usually puts it 0.2 to 0.7 eV under the highest, and with nitrogen can put it further. Its conduction edge passes over up to as many empty levels that are spread over fewer than ten atoms.", "run_times": ["r²SCAN and HSE06 on the channel's crystal (8 atoms): 8 s on 16 vCPUs (Intel Xeon).", "melt, quench and vibrations of the glass with PET-MAD, 6 runs (114 atoms): 2,698 to 2,878 s each on 4 vCPUs (AMD EPYC).", "r²SCAN relaxation of the glass in the DFT code, 6 runs (114 atoms): 90 to 799 s each on 16 vCPUs (AMD EPYC, Intel Xeon).", "levels of the glass in the DFT code, once with HSE06 and twice with dielectric-dependent PBE0, 6 runs (114 atoms): 331 to 737 s each on 16 vCPUs (AMD EPYC, Intel Xeon).", "melt and quench of the insulator on the channel with PET-MAD, 10 runs (286 atoms): 660 to 1,537 s each on 16 vCPUs (AMD EPYC, Intel Xeon).", "r²SCAN relaxation of the stack in the DFT code, 10 runs (382 atoms): 188 to 759 s each on 16 vCPUs (AMD EPYC, Intel Xeon)."]}